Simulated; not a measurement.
{"formula": "SrP3", "space_group": "C2/m", "property": "electron–phonon coupling and superconductivity", "method": {"name": "An attempt at harmonic phonons and their coupling to the electrons by linear response in r²SCAN, without spin–orbit coupling", "program": "dft", "known_error": "In our tests on 39 superconductors it gave 0.3 to 5.5 times the measured transition temperature, and typically 1.3 times, on 20 its λ was typically 1.5 times the value inferred from experiment, and a few metals that hardly superconduct, or don't, got transitions of up to 12 K."}, "notes": ["The remaining notes are on the crystal's structure and ground state.", "The measured crystal that matches it was made under high pressure, and may be only metastable at normal pressure."], "caution": "The crystal's structure or ground state is in some doubt; see the notes after the results.", "structure": {"cell": {"a": 9.199, "b": 7.343, "c": 5.747, "beta": 113.31}, "sites": [["Sr", "4i", 0.1624, 0, 0.3546], ["P", "4i", 0.4874, 0, 0.1884], ["P", "8j", 0.1406, 0.2463, 0.8215]], "relaxed_in": "r²SCAN", "starting_structure": "a measured one from the Crystallography Open Database"}, "values": {"electron_phonon_coupling_lambda": null, "superconducting_temperature_K": null}, "ground_state": {"method": "r²SCAN", "program": "dft", "energy_above_hull_meV_per_atom": 0, "magnetic_order": "none"}, "notes_on_the_results": {"notes": ["No value is given. On its mesh of k-points, and without spin–orbit coupling, r²SCAN gives it a gap of about 0.3 eV, so the linear response wasn't started. The crystal may be a semiconductor, or a semimetal whose small pockets that mesh misses.", "The remaining notes are on the crystal's structure and ground state.", "The ground state's bands, in r²SCAN, touch or overlap only slightly, and that functional can close a real gap."]}, "run_times": {"this_property": ["r²SCAN single point, 2 runs (8 atoms): 4 s (48 k-points) and 17 s (245 k-points) on 4 vCPUs (Intel Xeon).", "r²SCAN relaxation (8 atoms, 5×5×5 k-mesh, 2 steps): 7 s on 16 vCPUs (Intel Xeon).", "Together these used 3.3 vCPU-minutes."]}}